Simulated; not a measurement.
{"material": "amorphous Si₈₀P₂₀ oxide", "family": "silicate glasses and oxynitrides", "design": {"base": "Si", "second": "P", "second_percent": 20, "third": null, "third_percent": 0, "fourth": null, "fourth_percent": 0, "nitrogen": 0}, "nominal_atomic_percent": {"O": 67.74, "P": 6.45, "Si": 25.81}, "method": "One cell of this glass, which learned potentials quenched from the melt and DFT then relaxed. One cell's values scatter about the glass's. Springs kept the hot anions from pairing. So fast a quench leaves more disorder than a real glass has, and the composition may really crystallise or unmix. VASP then calculated the cells in r²SCAN+rVV10 at one k-point, without spin. A cell counts as relaxed if no force is over 0.15 eV/Å. A learned potential proposes how the ions follow a strain or a field, and directions in which it slides are pinned. That can leave one cell's modulus a fifth too high. The moduli are Voigt's averages, an upper bound. Neighbours are counted within 1.32 times the cation's usual distance to its three nearest anions, and their means are over the cations. The mean bond length averages each kind of bond's median. The formation energy is from the elements' crystals and molecules, whose runs had their own cutoff and k-meshes, with no correction. The electrons' responses are plain r²SCAN's. The spectrum is of independent electrons on a finer mesh, with the empty bands raised by HSE06's shift. Tauc's line is fitted where α is 30,000 to 200,000 per cm, and no gap is given where it ends well below the cells' lowest transitions. The index is at 633 nm, from ε∞ in a finite field, with that spectrum's dispersion.", "check_against_measurements": {"summary": "Against measurements on dense films and bulk glasses of oxides and oxynitrides, this method's mean error, and its root-mean-square error in a change, were: density 1% low and 5% (45 cases); Young's modulus 18% low and 21% (29 cases); index 1% high and 3% (34 cases); dielectric constant κ 3% low and 37% (76 cases); Tauc gap 13% low and 23% (31 cases, and 1 with no value). Over amorphous materials of all sorts, they were 1% high and 2% for 50 bond lengths, and 1% high and 13% for 53 coordination numbers. No formation energy or thermal conductivity was compared.", "properties": {"density": {"bar": "met", "least_change_taken_as_resolved": "12%"}, "Young's modulus": {"bar": "missed, with an error in a change of 21% (23% among films), against a bar of 11% and 64% for predicting no change", "least_change_taken_as_resolved": "26%"}, "refractive index": {"bar": "missed, with an error in a change of 4.1% among films, against a bar of 3.5% and 19% for predicting no change", "least_change_taken_as_resolved": "7%"}, "dielectric constant κ": {"bar": "missed, with an error in a change of 37% (45% among films), against a bar of 15% and 90% for predicting no change", "least_change_taken_as_resolved": "57%"}, "Tauc gap": {"bar": "missed, with an error in a change of 23%, against a bar of 9% and 39% for predicting no change", "least_change_taken_as_resolved": "26%"}, "mean bond length": {"bar": "missed, with an error in a change of 2.7% among films, against a bar of 2% and 22% for predicting no change", "least_change_taken_as_resolved": "4%"}, "mean coordination number": {"bar": "missed, with an error in a change of 13% (15% among films), against a bar of 10% and 69% for predicting no change", "least_change_taken_as_resolved": "17%"}}}, "atoms_in_the_cell": {"O": 65, "P": 6, "Si": 25}, "density_g_per_cm3": 2.305, "youngs_modulus_gpa": 56.278, "mean_coordination": 4.032, "mean_bond_length_angstrom": 1.605, "formation_energy_ev_per_atom": -2.803, "static_dielectric_constant": 4.007, "refractive_index": 1.479, "tauc_gap_ev": 7.79, "bulk_modulus_gpa": 24.972, "shear_modulus_gpa": 25.026, "electronic_dielectric_constant": 2.163, "hse06_gap_between_levels_at_gamma_ev": 6.095, "failures": [], "structure_from_the_learned_potential": {"cubic_cell_side_angstrom": 11.258, "positions_angstrom": {"O": [[5.966, 4.988, 8.157], [5.775, 9.536, 8.072], [7.595, 6.592, 1.287], [1.579, 1.452, 5.767], [6.884, 9.333, 5.681], [8.644, 2.827, 5.139], [4.173, 9.096, 6.015], [10.743, 0.428, 0.049], [9.377, 4.917, 0.253], [4.507, 10.45, 10.207], [3.919, 1.063, 4.546], [10.107, 4.335, 6.692], [7.457, 4.148, 9.996], [3.645, 0.741, 0.889], [11.23, 7.508, 4.954], [6.349, 4.781, 2.512], [5.316, 2.805, 5.777], [10.384, 7.119, 0.979], [6.455, 7.069, 3.527], [0.069, 11.205, 7.202], [6.502, 0.528, 5.101], [4.374, 5.214, 6.105], [3.48, 9.322, 1.126], [1.646, 1.54, 8.31], [1.781, 5.965, 5.992], [1.567, 7.548, 1.82], [2.496, 10.83, 6.965], [9.39, 0.363, 9.047], [9.835, 9.36, 10.783], [3.289, 8.965, 8.481], [10.463, 10.047, 2.104], [11.017, 6.75, 7.319], [7.371, 9.356, 10.477], [8.003, 9.493, 1.743], [8.528, 5.806, 8.081], [3.513, 5.423, 10.919], [7.728, 3.039, 1.196], [5.205, 2.916, 0.835], [1.774, 3.879, 9.7], [2.631, 3.215, 0.818], [8.649, 7.231, 10.339], [2.913, 3.308, 4.903], [7.95, 3.34, 7.528], [9.116, 6.381, 5.516], [3.694, 6.256, 8.444], [3.728, 2.178, 9.944], [8.637, 10.542, 4.042], [5.838, 10.617, 1.111], [8.631, 5.643, 3.273], [9.431, 2.521, 10.527], [10.004, 2.022, 7.14], [8.882, 8.887, 8.452], [5.765, 7.235, 6.905], [1.083, 9.657, 0.267], [1.773, 1.65, 3.265], [8.654, 11.101, 6.552], [2.386, 7.634, 10.569], [9.349, 8.071, 3.455], [1.522, 8.431, 6.6], [4.924, 7.787, 10.076], [1.007, 5.246, 0.732], [3.363, 3.254, 7.537], [5.975, 2.266, 3.209], [11.077, 5.911, 3.131], [8.091, 0.401, 0.12]], "P": [[9.123, 3.14, 6.479], [2.553, 1.851, 4.462], [7.236, 6.094, 2.778], [8.709, 8.721, 9.888], [1.432, 0.646, 7.074], [0.826, 7.059, 6.137]], "Si": [[3.635, 6.76, 9.996], [0.402, 6.402, 1.724], [4.719, 9.19, 9.244], [2.181, 4.496, 11.198], [3.828, 2.246, 0.336], [3.987, 3.68, 6.105], [9.001, 6.463, 0.477], [4.325, 10.577, 0.556], [5.695, 8.806, 6.603], [9.884, 6.666, 4.066], [7.679, 10.695, 5.323], [2.146, 8.513, 0.659], [6.32, 3.252, 1.965], [9.748, 0.467, 7.503], [9.665, 5.916, 6.931], [7.313, 10.308, 0.569], [2.655, 2.78, 8.893], [5.512, 1.679, 4.633], [9.4, 0.924, 10.567], [4.926, 5.972, 7.412], [2.871, 9.213, 6.961], [10.859, 10.154, 0.548], [7.488, 4.614, 8.457], [8.47, 3.644, 11.155], [9.134, 9.523, 2.889]]}}, "structure_relaxed_by_dft": {"cubic_cell_side_angstrom": 11.158, "positions_angstrom": {"O": [[5.75, 4.815, 8.105], [5.807, 9.397, 7.959], [7.525, 6.538, 1.24], [1.509, 1.431, 5.697], [6.791, 9.191, 5.511], [8.271, 2.85, 5.101], [4.118, 8.82, 6.019], [10.776, 0.516, 11.08], [9.335, 4.926, 0.214], [4.707, 10.395, 10.182], [3.784, 1.056, 4.422], [9.828, 4.307, 6.58], [7.291, 4.132, 10.002], [3.726, 0.76, 0.926], [0.096, 7.244, 5.062], [6.304, 4.795, 2.542], [5.148, 2.779, 5.711], [10.317, 7.127, 1.012], [6.408, 7.131, 3.456], [11.156, 11.058, 7.091], [6.328, 0.49, 5.027], [4.267, 5.203, 5.974], [3.569, 9.238, 1.151], [1.652, 1.384, 8.219], [1.657, 5.597, 6.275], [1.598, 7.521, 1.851], [2.374, 10.602, 6.726], [9.24, 0.408, 8.924], [9.866, 9.339, 10.618], [3.303, 9.082, 8.513], [10.434, 10.107, 2.044], [10.807, 6.601, 7.425], [7.396, 9.346, 10.319], [8.084, 9.265, 1.646], [8.265, 5.733, 8.034], [3.49, 5.326, 10.711], [7.724, 3.057, 1.261], [5.213, 2.975, 0.769], [1.668, 3.765, 9.617], [2.63, 3.189, 0.82], [8.65, 7.227, 10.212], [2.776, 3.293, 4.773], [7.809, 3.212, 7.572], [8.973, 6.466, 5.515], [3.644, 6.345, 8.29], [3.695, 2.143, 9.828], [8.495, 10.519, 3.899], [5.925, 10.522, 1.221], [8.573, 5.708, 3.261], [9.344, 2.565, 10.384], [9.839, 1.977, 6.915], [8.909, 8.833, 8.304], [5.852, 7.065, 6.831], [1.193, 9.644, 0.275], [1.605, 1.617, 3.183], [8.483, 10.958, 6.449], [2.415, 7.586, 10.503], [9.514, 8.122, 3.526], [1.56, 8.101, 6.799], [4.953, 7.711, 9.993], [1.019, 5.238, 0.717], [3.213, 3.235, 7.43], [5.863, 2.269, 3.155], [11.004, 5.846, 3.129], [8.146, 0.414, 0.196]], "P": [[8.873, 3.095, 6.403], [2.416, 1.833, 4.353], [7.175, 6.116, 2.75], [8.732, 8.702, 9.742], [1.377, 0.557, 6.95], [0.808, 6.78, 6.325]], "Si": [[3.638, 6.718, 9.882], [0.432, 6.373, 1.736], [4.793, 9.144, 9.188], [2.146, 4.436, 11.068], [3.843, 2.25, 0.315], [3.819, 3.677, 5.999], [8.954, 6.466, 0.461], [4.428, 10.502, 0.62], [5.689, 8.63, 6.512], [9.856, 6.641, 4.102], [7.537, 10.585, 5.192], [2.21, 8.47, 0.693], [6.277, 3.275, 1.958], [9.589, 0.439, 7.372], [9.425, 5.88, 6.92], [7.361, 10.205, 0.579], [2.576, 2.697, 8.792], [5.372, 1.67, 4.562], [9.368, 0.973, 10.434], [4.86, 5.897, 7.298], [2.844, 9.033, 6.985], [10.868, 10.162, 0.492], [7.283, 4.504, 8.44], [8.402, 3.656, 11.084], [9.152, 9.486, 2.837]]}}, "run_times": ["melt and quench on the learned potential PET-MAD-S 1.6, 4 runs (96 to 103 atoms): 3,487 to 7,822 s each on 4 vCPUs (AMD EPYC, Intel Xeon).", "r²SCAN+rVV10 relaxation in VASP, 6 runs (96 to 103 atoms): 366 to 611 s each on 16 vCPUs (AMD EPYC, Intel Xeon).", "r²SCAN response to a field in VASP, 4 runs (96 to 99 atoms): 1,470 to 1,872 s each on 16 vCPUs (AMD EPYC).", "r²SCAN response to a field in VASP (again, by damped steps, as the Born charges had missed their sum rule), 2 runs (96 to 99 atoms): 2,274 to 2,673 s each on 16 vCPUs (AMD EPYC).", "r²SCAN+rVV10 force constants in VASP, 4 runs (96 to 99 atoms): 556 to 761 s each on 16 vCPUs (AMD EPYC, Intel Xeon).", "r²SCAN+rVV10 elastic constants in VASP, 6 runs (96 to 103 atoms): 757 to 1,078 s each on 16 vCPUs (AMD EPYC, Intel Xeon).", "HSE06 levels in VASP, 4 runs (96 to 99 atoms): 127 to 220 s each on 16 vCPUs (AMD EPYC, Intel Xeon).", "r²SCAN optical spectrum in VASP, 4 runs (96 to 99 atoms): 426 to 632 s each on 16 vCPUs (AMD EPYC, Intel Xeon).", "melt and quench on the learned potential PET-MAD-S 1.6 (with VASP's single points, to correct its pressure), 2 runs (96 atoms): 4,314 to 6,016 s each on 4 vCPUs (AMD EPYC)."]}